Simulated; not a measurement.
{"formula": "HfPd2Pt", "space_group": "I4/mmm", "property": "relaxed structure and formation energy", "method": {"name": "r²SCAN", "program": "our DFT code", "known_error": "On alloys and other crystals with few anions or none in our tests, it missed measured formation enthalpies by 0.05 eV per atom and volumes by 1.5% on average. Its competing phases and elements may have used any of our builds. Put on one zero, their energies agreed within 0.13 meV per atom in nine of ten, but about one magnetic run in fifty ended in another state."}, "notes": ["A learned potential took the relaxation's first steps, and DFT finished it. No distortion of lower symmetry was looked for, except any that an order of spins or orbitals brings, so the crystal may be unstable against one.", "The values with spin–orbit coupling rest on a further run, with no atom moved. All the others leave it out. In our tests on six compounds, our DFT code and VASP differed by 0.01 eV per atom on average in the coupling's effect on the formation energy.", "The hull is built from a list of measured and predicted phases of these elements, in the same method. Most of those were relaxed by a learned potential and then loosely by DFT, which in a few left the potential's cell as it was.", "In our tests the cohesive energies of 22 transition metals missed by 0.4 eV per atom on average, and a compound carries its elements' errors in proportion.", "The states at the Fermi level are averaged over about 0.1 eV.", "The formation energy is relative to hcp Hf, fcc Pd (ferromagnetic in r²SCAN, unlike the real metal; the moments lower that metal by about 10 meV per Pd atom) and fcc Pt."], "values": {"formation_energy_eV_per_atom": -0.906, "energy_above_hull_meV_per_atom": 77, "cohesive_energy_eV_per_atom": 5.97, "band_gap_eV": 0.0, "states_at_fermi_level_per_eV_per_atom": 0.33, "unenhanced_sommerfeld_coefficient_mJ_per_K2_per_mol_of_atoms": 0.79, "density_g_per_cm3": 15.21, "volume_Å3_per_atom": 16.0, "magnetic_order": "none", "formation_energy_with_spin_orbit_eV_per_atom": -0.892, "band_gap_with_spin_orbit_eV": 0.0, "states_at_fermi_level_with_spin_orbit_per_eV_per_atom": 0.36, "dimensions_of_bonding": 3, "is_polar": false, "nearest_neighbours_Å": {"Hf–Pt": 2.81, "Pd–Pd": 2.81}, "neighbours": {"Hf": "4 Pt at 2.81 Å and 8 Pd at 2.84 Å [cuboctahedron]", "Pd": "4 Pd at 2.81 Å, 4 Hf at 2.84 Å and 4 Pt at 2.84 Å [cuboctahedron]", "Pt": "4 Hf at 2.81 Å and 8 Pd at 2.84 Å [cuboctahedron]"}, "shortest_distances_of_other_pairs_Å": {"Hf–Hf": 3.97, "Pt–Pt": 3.97}, "lowest_mixture_of_other_formulas": [{"formula": "Hf2Pd3Pt3", "space_group": "Pmmm", "share_of_atoms": 0.667, "formation_energy_eV_per_atom": -1.03, "structure_is_from": "OQMD"}, {"formula": "HfPd3", "space_group": "P6_3/mmc", "share_of_atoms": 0.333, "formation_energy_eV_per_atom": -0.881, "structure_is_from": "the Materials Project"}], "energy_above_that_mixture_meV_per_atom": 74}, "structure": {"cell": {"a": 3.974, "c": 8.106}, "sites": [["Hf", "2a", 0, 0, 0], ["Pd", "4d", 0, 0.5, 0.25], ["Pt", "2b", 0, 0, 0.5]], "relaxed_in": "r²SCAN", "before_relaxation": {"source": "a calculated one from the Alexandria database", "space_group": "I4/mmm", "cell": {"a": 4.005, "c": 8.147}, "sites": [["Hf", "2a", 0, 0, 0], ["Pd", "4d", 0, 0.5, 0.25], ["Pt", "2b", 0, 0, 0.5]]}}, "notes_on_the_results": {"notes": ["The crystal lies 77 meV per atom above another structure of this formula, one from Alexandria in space group P4/mmm. That structure has a formation energy of −0.983 eV per atom and 15.9 Å³ per atom, and is listed with 4 atoms in its primitive cell. On its own mesh of k-points, that structure's gap is zero in r²SCAN.", "No lower state came from starting with parallel or opposed spins."]}, "run_times": {"relaxation_and_ground_state": ["The learned potential PET-MAD, first guess at the structure, which DFT may not use (4 atoms): 18 s on 4 vCPUs (Intel Xeon).", "Our DFT code, r²SCAN single point, 7 runs: from 8 s (4 atoms, 600 k-points, light settings) to 36 s (8 atoms, 300 k-points, spin-polarised, light settings) on 4 vCPUs (Intel Xeon), summing to 1.9 min.", "Our DFT code, r²SCAN single point (8 atoms, 300 k-points, spin-polarised, light settings): 10 s on 16 vCPUs (Intel Xeon).", "Our DFT code, r²SCAN relaxation (4 atoms, 600 k-points, 5 steps): 11 s on 4 vCPUs (Intel Xeon).", "Our DFT code, r²SCAN relaxation (4 atoms, 3,200 k-points, 4 steps): 10 s on 16 vCPUs (Intel Xeon).", "Our DFT code, r²SCAN single point with band energies (4 atoms, 800 k-points, bands at 278 k-points): 18 s on 4 vCPUs (Intel Xeon).", "Our DFT code, r²SCAN single point with density of states (4 atoms, 2,000 k-points): 26 s on 4 vCPUs (Intel Xeon).", "Our DFT code, r²SCAN+SOC single point with density of states (4 atoms, 2,000 k-points): 13 s on 16 vCPUs (Intel Xeon).", "Together these used 21 vCPU-minutes."]}}